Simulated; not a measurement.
{"film": "amorphous Ga–Zn oxide (Ga:Zn = 2:1)", "defect": "one added H", "method": "Plane-wave PAW DFT in VASP 6.6.1, with the potentials In_d, Ga_d_GW, Zn, O and H, at 450 eV, in a periodic amorphous cell of about 72 metal atoms, made self-consistent at the one k-point (¼, ¼, ¼). Each run begins with a rough one in PBEsol, which in a charged cell gives a BRMIX warning, as it starts from neutral atoms. Every run is a single point at a structure that r²SCAN relaxed in our DFT code, in a cell that a learned potential had quenched. A defect's structure is a minimum from a search about one site. It needn't be the lowest there, nor its charge the stable one. The cell has one defect for about 100 O, and a uniform background cancels any charge. Its O are matched to the perfect film's by the least movement, which also names any vacant site, and a distance from the defect is from the nearest of that site and its H. The O K edge is the absorption of X-rays by one O's 1s electron, in the dipole approximation, as the mean of three polarisations. The cell is made self-consistent, without spin, with a whole 1s electron or half of one taken from that O and from the cell, in the meta-GGA r²SCAN or LAK. With that density held, the empty levels are found at four special k-points. A line's energy is its level, plus the cost in total energy of the whole hole in the same functional, plus one constant for each method, which puts crystalline ZnO's highest peak at 537.6 eV, the median of seven published spectra, which span 1.1 eV. Lines are Gaussians, 1 eV wide at half height, and there are no vibrations or excitations of a second electron. Everything is for 528 to 548 eV. The edge is where the cross-section first reaches 0.25 Mb, the mean energy is weighted by it, and a peak is a maximum that stands out by 3% of the highest. An initial-state shift is the depth of r²SCAN's 1s level with no hole, less the mean in the perfect cell. For that, the levels of the half of the atoms that lie furthest from the defect are aligned with the perfect cell's. The O is the hydroxyl's, or at a vacancy the one within 4 Å whose level the vacancy changes most, up or down. It's compared with the O at the same site of the perfect film. A film's spectrum would be the mean over all its O. The initial-state shifts aren't corrected for the charged defect's periodic images or background. In, Ga and Zn count as bonded to O within 2.65, 2.35 and 2.5 Å, and to H within 2.45, 2.2 and 2.25, and H to O within 1.3.", "film's_making": "The film is modelled by 8 cubic, periodic and stoichiometric cells of 168 atoms, with no surface and no hydrogen of their own. A learned potential cooled each from a melt, at 10 K/ps from 1,900 to 700 K, at no pressure. r²SCAN relaxed the cells to zero pressure, though a cube keeps a shear stress of about 1 GPa, and aged them: it put a vacancy (neutral, and +2) or a proton at each O, or a hydride beside each metal atom, relaxed, undid that and relaxed again, and kept any form that was over 0.04 eV lower with no O–O or metal–metal bond. A wider search can still find lower ones. A sputtered or ALD film isn't made so, and its structure may differ.", "known_errors": "At three sites in r²SCAN with a whole hole, a 3×3×3 mesh in place of the four k-points changed the cross-section by 1% on average, and moved the edge and peaks by at most 0.1 eV, though a faint peak can come or go. No larger cell was tried, and no second code has repeated a spectrum.", "lab_check": "Six measured peaks of crystalline β-Ga₂O₃, In₂O₃ and Mg(OH)₂ were compared with our nearest ones. On the scale that we had fixed beforehand, from the highest peaks of ZnO and MgO, r²SCAN's with a whole hole were 1.0 eV off on average, or 30% of the peaks' spacing, which misses our bar of 15%. That matched different peaks of MgO, so after seeing the spectra we set the scale here on ZnO alone. On it the miss is 0.5 eV (15%) with a whole hole in either functional, which is no fresh test. Half a hole does as well on the oxides, but gives no separate first peak in the hydroxide. The heights weren't checked, and we found no measured spectrum of a film like these or of a defect.", "series": "O K edges: added H atoms in amorphous Ga–Zn oxide (Ga:Zn = 2:1)", "cell": {"name": "cell 4, site 161", "atoms_with_no_defect": "Ga48 Zn24 O96", "side_Å": 12.8, "film's_density_g/cm³": 5.08}, "charge": "+1", "hydrogen_is": "a hydroxyl", "atoms_within_4_Å_of_the_defect_or_described_below,_by_their_numbers_in_this_cell,_xyz_in_Å": "H 168: 0.00 0.00 0.00; O 95: 0.32 0.70 -0.62; O 149: -0.75 -1.08 1.00; Zn 66: -0.61 2.26 -0.07; Ga 29: -0.44 -2.33 -0.25; Zn 54: 2.15 0.75 -1.07; Ga 5: 0.17 -1.05 2.53; O 162: 1.35 -2.30 -0.73; O 158: 1.93 -0.79 1.94; O 72: -1.56 -1.81 -1.60; Ga 26: 2.66 -1.78 0.52; O 146: 3.42 -0.58 -0.63; O 161: -2.49 2.49 0.42; O 142: -0.33 0.43 3.60; O 132: -0.64 3.08 -1.88; Zn 57: 2.02 -1.80 -2.49; O 145: -3.68 -0.15 -0.08; O 74: -2.55 1.03 -2.46; O 121: -0.30 3.30 1.67; O 96: 2.84 2.44 -0.49; Zn 60: -1.03 -1.44 -3.38; Ga 42: -3.47 1.51 -0.78; O 123: 0.80 -0.80 -3.74; O 147: 2.12 2.18 2.52; Ga 25: -3.38 -1.72 -1.16", "about_this_form": ["The film doesn't go back once this defect is undone, so its changes include a lasting rearrangement."], "O": "atom 95", "is": "a hydroxyl's O", "neighbours_(and_how_many_O_each_metal_has)": "Zn at 1.89 Å (4 O), Zn at 1.89 Å (4 O); H at 0.992 Å", "from_the_defect_Å": 0.99, "in_the_perfect_film": "Ga at 1.92 Å (4 O), Zn at 1.94 Å (4 O), Zn at 2.00 Å (4 O), Zn at 2.16 Å (4 O)", "moved_from_there_Å": 0.63, "initial-state_shift_in_r²SCAN_eV": 0.14, "of_which_the_change_from_the_perfect_film_eV": -0.23, "absorption_in_the_perfect_film": {"cross-section_in_Mb_at_every_0.5_eV_from_528_eV": {"r²SCAN, whole hole": "0.00 0.00 0.00 0.00 0.00 0.00 0.00 0.02 0.09 0.30 0.66 0.93 1.03 1.16 1.21 1.03 0.81 0.73 0.69 0.69 0.71 0.68 0.68 0.63 0.52 0.46 0.48 0.54 0.55 0.54 0.50 0.44 0.43 0.47 0.48 0.44 0.38 0.34 0.33 0.32 0.32", "r²SCAN, half a hole": "0.00 0.00 0.00 0.00 0.00 0.00 0.01 0.05 0.15 0.33 0.53 0.73 0.92 1.16 1.28 1.11 0.97 0.90 0.83 0.81 0.80 0.87 0.96 0.84 0.66 0.60 0.66 0.70 0.69 0.64 0.57 0.53 0.55 0.59 0.59 0.53 0.45 0.43 0.41 0.39 0.39", "LAK, whole hole": "0.00 0.00 0.00 0.00 0.00 0.00 0.01 0.03 0.12 0.39 0.73 0.91 0.98 1.13 1.16 0.97 0.75 0.67 0.65 0.69 0.69 0.65 0.64 0.59 0.50 0.45 0.47 0.53 0.54 0.52 0.48 0.43 0.42 0.46 0.46 0.42 0.37 0.33 0.33 0.32 0.31"}, "peaks_in_eV_(and_Mb)": {"r²SCAN, whole hole": "534.8 (1.21), 537.9 (0.72), 541.8 (0.55), 544.8 (0.49)", "r²SCAN, half a hole": "534.9 (1.28), 539.0 (0.96), 541.5 (0.70), 544.7 (0.60)", "LAK, whole hole": "534.8 (1.18), 537.7 (0.70), 541.7 (0.54), 544.8 (0.47)"}, "edge_eV": {"r²SCAN, whole hole": 532.41, "r²SCAN, half a hole": 532.29, "LAK, whole hole": 532.28}, "mean_energy_eV": {"r²SCAN, whole hole": 538.78, "r²SCAN, half a hole": 539.13, "LAK, whole hole": 538.73}}, "absorption_with_the_defect": {"cross-section_in_Mb_at_every_0.5_eV_from_528_eV": {"r²SCAN, whole hole": "0.00 0.00 0.00 0.00 0.00 0.00 0.00 0.00 0.02 0.06 0.18 0.34 0.45 0.54 0.67 0.76 0.77 0.79 0.90 1.07 1.25 1.27 1.00 0.82 0.84 0.83 0.69 0.59 0.55 0.49 0.43 0.41 0.43 0.47 0.50 0.49 0.44 0.39 0.37 0.37 0.39", "r²SCAN, half a hole": "0.00 0.00 0.00 0.00 0.00 0.00 0.00 0.01 0.04 0.10 0.19 0.26 0.32 0.42 0.57 0.71 0.73 0.68 0.70 0.87 1.02 1.00 0.90 0.85 0.89 0.95 0.95 0.92 0.91 0.86 0.74 0.68 0.67 0.67 0.65 0.58 0.51 0.47 0.46 0.44 0.46", "LAK, whole hole": "0.00 0.00 0.00 0.00 0.00 0.00 0.00 0.00 0.02 0.07 0.19 0.35 0.47 0.57 0.70 0.76 0.74 0.77 0.89 1.07 1.23 1.25 1.00 0.80 0.81 0.82 0.69 0.57 0.52 0.47 0.42 0.39 0.41 0.45 0.49 0.48 0.42 0.39 0.38 0.37 0.39"}, "peaks_in_eV_(and_Mb)": {"r²SCAN, whole hole": "538.3 (1.30), 540.2 (0.86), 545.2 (0.51)", "r²SCAN, half a hole": "535.8 (0.74), 538.1 (1.03), 540.7 (0.96)", "LAK, whole hole": "538.3 (1.28), 540.3 (0.84), 545.1 (0.49)"}, "edge_eV": {"r²SCAN, whole hole": 533.21, "r²SCAN, half a hole": 533.42, "LAK, whole hole": 533.2}, "mean_energy_eV": {"r²SCAN, whole hole": 539.73, "r²SCAN, half a hole": 540.44, "LAK, whole hole": 539.68}}, "change_from_the_perfect_film_eV": {"edge": {"r²SCAN, whole hole": 0.8, "r²SCAN, half a hole": 1.13, "LAK, whole hole": 0.92}, "mean energy": {"r²SCAN, whole hole": 0.95, "r²SCAN, half a hole": 1.31, "LAK, whole hole": 0.96}}, "run_times": ["r²SCAN ground state, with core levels and field gradients, in VASP, 2 runs (168 to 169 atoms): 547 to 762 s each on 16 vCPUs (AMD EPYC).", "r²SCAN single point with a core hole, and its absorption at that density, in VASP, 2 runs (168 to 169 atoms): 2,074 to 2,166 s each on 16 vCPUs (AMD EPYC).", "r²SCAN single point with half a core hole, and its absorption at that density, in VASP, 2 runs (168 to 169 atoms): 2,354 to 2,586 s each on 16 vCPUs (AMD EPYC).", "LAK single point with a core hole, and its absorption at that density, in VASP, 2 runs (168 to 169 atoms): 2,588 to 2,680 s each on 16 vCPUs (AMD EPYC, Intel Xeon).", "LAK ground state, with core levels and field gradients, in VASP, 2 runs (168 to 169 atoms): 626 to 641 s each on 16 vCPUs (AMD EPYC)."]}